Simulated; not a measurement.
{"formula": "Mg7NiO8", "space_group": "P4/mmm", "property": "band gap and magnetic moments under pressure", "method": {"name": "r²SCAN+U (U = 2.4 eV on Ni), from cells of slightly less and more volume with the shape and atoms relaxed, at 0 K", "program": "dft", "known_error": "In our tests of r²SCAN on nine mostly stiff crystals without moments, the gap's dE/d ln V was on average 1.0 eV from the measured one and its dE/dP 7 meV per GPa, though a soft crystal's error per GPa can be many times that, and those tests say nothing of a magnet's slopes."}, "notes": ["The remaining notes are on the crystal's structure and ground state.", "In our tests on oxides of divalent Mn or Ni, the gap in r²SCAN with a U was mostly too narrow, by up to 1.8 eV.", "r²SCAN+U can choose the wrong magnetic order, or give one to a crystal that really has none."], "structure": {"cell": {"a": 4.203, "c": 8.398}, "sites": [["Mg", "1a", 0, 0, 0], ["Mg", "1b", 0, 0, 0.5], ["Mg", "1c", 0.5, 0.5, 0], ["Mg", "4i", 0, 0.5, 0.2512], ["Ni", "1d", 0.5, 0.5, 0.5], ["O", "2e", 0, 0.5, 0.5], ["O", "2f", 0, 0.5, 0], ["O", "2g", 0, 0, 0.2507], ["O", "2h", 0.5, 0.5, 0.2492]], "relaxed_in": "r²SCAN+U (U = 2.4 eV on Ni)", "starting_structure": "a calculated one, made by putting other elements into a structure from the Materials Project or the Crystallography Open Database and relaxing it with the learned potential PET-OMat"}, "values": {"gap_slope_with_pressure_meV_per_GPa": 10.6, "gap_slope_with_log_volume_eV": -1.82, "least_direct_gap_slope_with_log_volume_eV": null, "log_moment_slope_with_log_volume": 0.05, "hydrostatic_bulk_modulus_GPa": 171}, "ground_state": {"method": "r²SCAN+U", "program": "dft", "energy_above_hull_meV_per_atom": 1, "band_gap_eV": 4.1, "magnetic_order": "antiferromagnetic"}, "notes_on_the_results": {"notes": ["With 2% less and more volume (steps of 0.02 in ln V), and the shape and atoms relaxed, in the same magnetic order, the pressure changes by +3.56 and −3.28 GPa, which is a bulk modulus of 171 GPa. Each 1% of volume changes a by 0.33% and c by 0.33%.", "The r²SCAN+U gap changes by +35 meV when squeezed and by −37 meV when stretched, so dE/d ln V is −1.82 eV and dE/dP is 10.6 meV per GPa.", "The least direct gap is given no slope, since the cell folds the bands of a smaller one.", "The integral of the spin density's size, which is 0.12 μB per atom, changes by −0.11% when squeezed and by +0.09% when stretched, so d ln m/d ln V is 0.05."]}, "run_times": {"this_property": ["r²SCAN+U relaxation in a fixed cell, 5 runs (32 atoms, 147 k-points, spin-polarised): from 36 s to 59 s (both of those: 3 steps) on 16 vCPUs (AMD EPYC), summing to 3.7 min.", "r²SCAN+U single point with band energies, 3 runs (32 atoms, 147 k-points, bands at 34 k-points, spin-polarised): 20 to 53 s each on 16 vCPUs, summing to 94 s.", "Together these used 85 vCPU-minutes."]}}